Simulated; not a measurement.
{"formula": "GdI3", "space_group": "C2/m", "property": "refractive index and optical absorption", "method": {"name": "r²SCAN+rVV10 by independent particles, moved to HSE06's gap, without excitons, local fields, phonons or spin–orbit coupling", "program": "dft", "known_error": "We have no test on magnets, and in our tests on 54 other crystals with direct gaps over 1.2 eV, it missed the refractive index measured below the gap by 3% on average."}, "notes": ["In a magnet one shift for all transitions is crude, and those within an ion's own shell, which colour many such crystals, are missing. Local fields would lower the index and the absorption most for light polarised perpendicular to its layers. In our tests on four layered semiconductors, that index less the one within the layers was 0.2 to 0.6 too high, so a large birefringence may be half the real one, and a small one many times too small or of the wrong sign. If p, d or f levels of I form a band edge, spin–orbit coupling mixes them, which can brighten a weak or forbidden transition, though not one that parity forbids. r²SCAN+rVV10 misplaces the f levels of Gd, so the transitions from or to them are unreliable.", "Spin–orbit coupling, which is left out, narrows the band gap by an estimated 0.47 eV, and may move the onsets by as much. A solar cell's efficiency could be far from this one.", "The onsets share the error of HSE06's gap. In our tests on 150 semiconductors to which it gave 1 to 4 eV, HSE06 missed the measured gap by 0.3 eV on average, and was up to about 1 eV too narrow in ionic ones.", "Coordinates of k are in the reciprocal axes of the conventional cell.", "The remaining notes are on the crystal's structure and ground state.", "The gap of a halide in r²SCAN+rVV10 is typically 25 to 35% too narrow, by our tests.", "With spin–orbit coupling a gap in r²SCAN+rVV10 is usually too narrow, so it needn't be nearer the real one than the gap without.", "r²SCAN+rVV10 can choose the wrong magnetic order, or give one to a crystal that really has none."], "values": {"refractive_index_at_long_wavelengths": 2.05, "electronic_permittivity": 4.21, "refractive_index_at_589_nm": 2.13, "refractive_index_at_589_nm_by_polarisation": {"perpendicular to the ab plane": 2.11, "along a": 2.15, "along b": 2.15}, "birefringence_at_long_wavelengths": 0.032, "birefringence_at_589_nm": 0.042, "abbe_number": 17, "onset_of_direct_absorption_at_1_per_μm_eV": 3.63, "onset_above_band_gap_eV": 0.13, "onset_of_direct_absorption_at_10_per_μm_eV": 4.44, "direct_absorption_at_589_nm_per_μm": 0, "efficiency_of_an_ideal_solar_cell_0.5_μm_thick_by_direct_absorption_percent": 0.8}, "structure": {"cell": {"a": 7.569, "b": 13.096, "c": 7.444, "beta": 109.8}, "sites": [["Gd", "4g", 0, 0.1665, 0], ["I", "4i", 0.2407, 0, 0.2548], ["I", "8j", 0.2463, 0.1704, 0.7495]], "relaxed_in": "r²SCAN+rVV10", "starting_structure": "a calculated one from the Alexandria database"}, "ground_state": {"method": "r²SCAN+rVV10", "program": "dft", "energy_above_hull_meV_per_atom": 0, "magnetic_order": "antiferromagnetic"}, "notes_on_the_results": {"notes": ["Every transition is moved up by 0.95 eV, which makes the least direct gap 3.51 eV, as in HSE06. That is also its band gap, to within 0.02 eV.", "The transition across r²SCAN+rVV10's least direct gap, at the zone-boundary point k = (0, 1, 0), is forbidden or nearly so: its Kane energy 2|p|²/m is under 0.01 eV. The first transition at that point whose mean Kane energy is 1 eV or more lies 0.95 eV higher.", "The polarisations' onsets lie close together: their spread, from where one reaches 1 per μm to where all do, is 0.02 eV.", "Up to 11 eV, the mean ε₂, smoothed by 0.1 eV, has peaks of 6.9 at 4.9 eV, 3.8 at 5.9 eV and 5.6 at 8.0 eV."]}, "run_times": {"this_property": ["HSE06 single point with band energies (8 atoms, 3×3×3 k-mesh, bands at 5 k-points, spin-polarised): 1.9 min on 16 vCPUs (Intel Xeon).", "r²SCAN+rVV10 single point with independent-particle optics (8 atoms, 5×5×5 k-mesh, 151 bands, k·p interpolation between the k-points, spin-polarised): 47 s on 16 vCPUs (AMD EPYC).", "r²SCAN+rVV10 single point with independent-particle optics (8 atoms, 5×5×5 k-mesh, 1 k-point for the optics, 47 empty bands, spin-polarised): 3.5 min on 16 vCPUs (Intel Xeon).", "Together these used 99 vCPU-minutes."]}}